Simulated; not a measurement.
{"formula": "C8H5NO2", "space_group": "P-1", "property": "band gap under pressure", "method": {"name": "r²SCAN+rVV10, from cells of slightly less and more volume with the shape and atoms relaxed, at 0 K", "program": "dft", "known_error": "In our tests of r²SCAN on nine mostly stiff crystals without moments, the gap's dE/d ln V was on average 1.0 eV from the measured one and its dE/dP 7 meV per GPa, though a soft crystal's error per GPa can be many times that."}, "notes": ["Its molecules, chains or layers are only weakly bound to one another, so the modulus, and any slope per GPa, is rough.", "The remaining notes are on the crystal's structure and ground state.", "In a crystal of molecules, the gap in r²SCAN+rVV10 was typically 35 to 45% narrower than by G₀W₀ in our tests."], "caution": "Some of these results are doubtful; see the notes after them.", "structure": {"cell": {"a": 3.657, "b": 7.132, "c": 12.333, "alpha": 95.21, "beta": 92.82, "gamma": 100.25}, "sites": [["C", "2i", 0.0114, 0.4616, 0.2121], ["C", "2i", 0.0613, 0.8937, 0.2899], ["C", "2i", 0.0767, 0.2635, 0.6553], ["C", "2i", 0.102, 0.4565, 0.6895], ["C", "2i", 0.1804, 0.5473, 0.1281], ["C", "2i", 0.2135, 0.9009, 0.1895], ["C", "2i", 0.2663, 0.5921, 0.6196], ["C", "2i", 0.2826, 0.7442, 0.1115], ["H", "2i", 0.0371, 0.6935, 0.7979], ["H", "2i", 0.0525, 0.0331, 0.3321], ["H", "2i", 0.182, 0.2306, 0.5765], ["H", "2i", 0.2539, 0.451, 0.0628], ["H", "2i", 0.4169, 0.061, 0.0842], ["O", "2i", 0.3213, 0.0729, 0.1577], ["O", "2i", 0.4405, 0.7934, 0.028], ["N", "2i", 0.4011, 0.7083, 0.5667]], "relaxed_in": "r²SCAN+rVV10", "starting_structure": "a measured one from the Crystallography Open Database"}, "values": {"gap_slope_with_pressure_meV_per_GPa": -62.6, "gap_slope_with_log_volume_eV": 0.87, "least_direct_gap_slope_with_log_volume_eV": 0.86, "hydrostatic_bulk_modulus_GPa": 13.9}, "ground_state": {"method": "r²SCAN+rVV10", "program": "dft", "energy_above_hull_meV_per_atom": 336, "band_gap_eV": 2.44, "magnetic_order": "none"}, "notes_on_the_results": {"notes": ["With 2% less and more volume (steps of 0.02 in ln V), and the shape and atoms relaxed, the pressure changes by +0.30 and −0.26 GPa, which is a bulk modulus of 13.9 GPa. Each 1% of volume changes a by 0.48%, b by 0.30% and c by 0.23%, and the angles too.", "The r²SCAN+rVV10 gap changes by −18 meV when squeezed and by +17 meV when stretched, so dE/d ln V is 0.87 eV and dE/dP is −62.6 meV per GPa.", "The least direct gap changes by −18 meV when squeezed and by +17 meV when stretched, so its dE/d ln V is 0.86 eV and its dE/dP is −62.3 meV per GPa.", "A slope of under 1 eV in the volume is within the method's error, so even its sign is unsure.", "The remaining notes are on the crystal's structure and ground state.", "Its volume ends 7% smaller than in the measured structure from which it began. The calculation leaves out thermal and zero-point expansion.", "Another structure of this formula, one from the Materials Project in space group P2_1/c, made of separate C₈H₅O₂N molecules whose atoms are bonded differently, lies 133 meV per atom below the crystal."]}, "run_times": {"this_property": ["r²SCAN+rVV10 relaxation in a fixed cell, 11 runs (32 atoms, 144 k-points): from 11 s (1 step) to 48 s (9 steps) on 16 vCPUs (AMD EPYC), summing to 5.3 min.", "r²SCAN+rVV10 single point with band energies, 3 runs (32 atoms, 36 k-points, bands at 38 k-points): 5 to 7 s each on 16 vCPUs (AMD EPYC), summing to 19 s.", "Together these used 90 vCPU-minutes."]}}